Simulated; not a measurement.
{"formula": "CrSbSe", "space_group": "P2_1/c", "property": "Bader charges", "method": {"name": "r²SCAN, with Bader's analysis of the density", "program": "our DFT code", "known_error": "In our tests on over 100 crystals, our DFT code's and VASP's mean charges of an element differed by 0.01 e in the median, and by about 0.3 e at most, in perchlorates, where our DFT code's match a calculation with all the electrons."}, "notes": ["A Bader charge is not an oxidation state: in a salt it's usually smaller, and in an alloy it also counts how the atoms share the space.", "Our own script averages the atoms' charges, and gives any maximum of the density on a bond between two like atoms of a non-metal or metalloid to those atoms.", "The values leave out spin–orbit coupling.", "The remaining notes are on the crystal's structure and ground state.", "r²SCAN can choose the wrong magnetic order, or give one to a crystal that really has none."], "caution": "The crystal's structure or ground state is in some doubt; see the notes after the results.", "values": {"mean_charges_e": {"Cr": 0.99, "Sb": -0.15, "Se": -0.84}, "mean_basin_volumes_Å3": {"Cr": 12.4, "Sb": 28.8, "Se": 26.4}}, "structure": {"cell": {"a": 6.656, "b": 6.432, "c": 6.551, "beta": 105.65}, "sites": [["Cr", "4e", 0.2275, 0.0107, 0.2389], ["Sb", "4e", 0.3577, 0.6263, 0.1513], ["Se", "4e", 0.1479, 0.1233, 0.8486]], "relaxed_in": "r²SCAN", "starting_structure": "a calculated one from the Alexandria database"}, "ground_state": {"method": "r²SCAN", "program": "our DFT code", "energy_above_hull_meV_per_atom": 94, "magnetic_order": "antiferromagnetic"}, "notes_on_the_results": {"notes": ["The remaining notes are on the crystal's structure and ground state.", "The ground state's band edges weren't searched for again with spin–orbit coupling, so its gap with that may be too wide.", "Without a U, the gap in r²SCAN of a compound with moments on an open d shell can be several times too narrow."]}, "run_times": {"this_property": ["Our DFT code, r²SCAN single point with Bader charges (24 atoms, 160 k-points, spin-polarised): 2.3 min on 16 vCPUs (Intel Xeon)."]}}